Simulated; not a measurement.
{"formula": "FeZn2", "space_group": "Cmcm", "property": "magnetic moments under pressure", "method": {"name": "r²SCAN, from cells of slightly less and more volume with the shape and atoms relaxed, at 0 K", "program": "dft", "known_error": "In our tests of r²SCAN on three strongly magnetic metals, the net moment's fall with pressure was within 12% of the measured one in two of them, but three times too small in YFe₂, and in 29 crystals whose d ln m/d ln V was 1 or more, another meta-GGA found no magnetic order in half, and typically differed by a factor of two in the rest."}, "notes": ["The remaining notes are on the crystal's structure and ground state.", "r²SCAN puts the magnetic metals Cr, Fe and Co too low in energy beside many of their compounds, so one that has been made can seem unstable, most of all where that element is among its competing phases.", "r²SCAN can give a metal moments that are too large, or that the real one lacks, and can choose the wrong order."], "caution": "Some of these results are doubtful; see the notes after them.", "values": {"log_moment_slope_with_log_volume": 0.5, "hydrostatic_bulk_modulus_GPa": 119}, "structure": {"cell": {"a": 2.619, "b": 14.136, "c": 4.231}, "sites": [["Fe", "4c", 0, 0.0482, 0.25], ["Zn", "4c", 0, 0.3909, 0.25], ["Zn", "4c", 0, 0.7151, 0.25]], "relaxed_in": "r²SCAN", "starting_structure": "a calculated one from the Open Quantum Materials Database"}, "ground_state": {"method": "r²SCAN", "program": "dft", "energy_above_hull_meV_per_atom": 8, "magnetic_order": "ferromagnetic"}, "notes_on_the_results": {"notes": ["With 2% less and more volume (steps of 0.02 in ln V), and the shape and atoms relaxed, in the same magnetic order, the pressure changes by +2.50 and −2.26 GPa, which is a bulk modulus of 119 GPa. Each 1% of volume changes a by 0.32%, b by 0.42% and c by 0.27%.", "The integral of the spin density's size, which is 1.01 μB per atom, changes by −1.00% when squeezed and by +1.00% when stretched, so d ln m/d ln V is 0.50. The net moment changes by −0.018 and +0.019 μB per formula unit.", "Its elastic constants didn't settle whether the structure is mechanically stable, and these results are for it with its symmetry kept."]}, "run_times": {"this_property": ["r²SCAN relaxation in a fixed cell, 8 runs (6 atoms, 1,120 k-points, spin-polarised): from 14 s (2 steps) to 22 s (4 steps) on 16 vCPUs (AMD EPYC), summing to 2.3 min."]}}